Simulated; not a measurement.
{"formula": "LiMnI3", "space_group": "C2/m", "property": "effective masses", "method": {"name": "r²SCAN+U+rVV10 without spin–orbit coupling or phonons, as the bare bands' conductivity masses, averaged over each edge's carriers at 300 K", "program": "The DFT code and BoltzTraP2 26.3.1"}, "notes": ["The layers lie in the ab plane.", "A carrier's mass is the harmonic mean over directions.", "The distance to the next band is the least at one k-point, among the states within 0.1 eV of the edge.", "The masses are averaged over magnetic domains.", "Spin–orbit coupling on its heavy atoms can change the masses markedly.", "The moments are held in their order, which a real crystal may have lost at 300 K. Another order, even of nearly the same energy, can halve or double a heavy mass.", "Values are capped at 50 mₑ. A heavier mass is only rough, and the interpolation's noise can make it far too light.", "These masses can depend strongly on the U, and with the same U two codes differed by a quarter in one of our tests. Real carriers in such a crystal may hop as small polarons, which are left out.", "The remaining notes are on the crystal's structure and ground state.", "In our tests on five chlorides and bromides, the gap in r²SCAN with a U was up to 1.5 eV too narrow.", "With spin–orbit coupling a gap in r²SCAN+U+rVV10 is usually too narrow, so it needn't be nearer the real one than the gap without.", "r²SCAN+U+rVV10 can choose the wrong magnetic order, or give one to a crystal that really has none."], "caution": "Some of these results are doubtful; see the notes after them.", "values": {"electron_mass_mₑ": 3.4, "electron_masses_by_direction_mₑ": {"along b": 1.2, "at 10° from the normal to the bc plane": 40, "at 10° from c": "over 50"}, "electron_mass_within_layers_mₑ": 2.3, "electron_density_of_states_mass_mₑ": 5.1, "effective_density_of_conduction_states_at_300_K_per_cm3": 2.9e+20, "distance_to_the_next_conduction_band_of_its_spin_eV": 0.02, "hole_mass_mₑ": 2.0, "hole_masses_by_direction_mₑ": {"at 13° from [10−1]": 0.83, "at 25° from the normal to the ab plane": 3.8, "along b": 14}, "hole_mass_within_layers_mₑ": 1.8, "hole_density_of_states_mass_mₑ": 4.0, "effective_density_of_valence_states_at_300_K_per_cm3": 2e+20, "distance_to_the_next_valence_band_of_its_spin_eV": 0.0}, "structure": {"cell": {"a": 14.365, "b": 4.244, "c": 11.708, "beta": 94.16}, "sites": [["Li", "4i", 0.1546, 0, 0.3985], ["Mn", "4i", 0.4267, 0, 0.2064], ["I", "4i", 0.1345, 0, 0.9226], ["I", "4i", 0.354, 0, 0.4166], ["I", "4i", 0.3853, 0, 0.7594]], "relaxed_in": "r²SCAN+U+rVV10 (U = 1.7 eV on Mn)", "starting_structure": "a calculated one from the Alexandria database"}, "ground_state": {"method": "r²SCAN+U+rVV10", "program": "dft", "energy_above_hull_meV_per_atom": 57, "magnetic_order": "antiferromagnetic"}, "notes_on_the_results": {"notes": ["Electrons: 1.19 mₑ along b, 40.2 at 10° from the normal to the bc plane and 80 at 10° from c, with a harmonic mean of 3.42. Within the layers the mass runs from 1.19 mₑ along b to 41.4 along a, with a harmonic mean of 2.31. Their density-of-states mass, with all bands and valleys, is 5.10 mₑ. At the edge's own wavevector, the next band of its spin lies 0.08 eV higher. Among the states within 0.1 eV of the edge, that vertical distance falls to about 0.02 eV.", "The magnetic cell is twice as large as the crystal's primitive cell. That folds the bands, so the next band can be the same one, brought from another wavevector.", "The remaining notes are on the crystal's structure and ground state.", "Learned potentials relaxed some other structures of this formula and put them higher, and DFT didn't calculate them, so one may still be lower.", "The ground state's band edges weren't searched for again with spin–orbit coupling, so its gap with that may be too wide."], "on_the_method": {"known_error": "We have no test on magnets or on bands as narrow as its electrons', whose masses depend strongly on the functional and the U, and whose real carriers often hop as small polarons."}}, "run_times": {"this_property": ["r²SCAN+U+rVV10 single point with band energies, 6 runs (20 atoms, 72 k-points, spin-polarised): from 36 s (bands at 42 k-points) to 4.9 min (bands at 320 k-points) on 16 vCPUs, summing to 15 min.", "BoltzTraP2, band interpolation and Boltzmann transport (20 atoms, 34 bands, 670 irreducible k-points): 41 s on 4 vCPUs (AMD EPYC).", "Together these used 4.1 vCPU-hours."]}}